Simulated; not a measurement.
{"material": "amorphous La₄₀Zr₃₂Hf₂₈ oxynitride with 22% N", "family": "amorphous high-κ oxides", "design": {"base": "Zr", "second": "Hf", "second_percent": 28, "third": "La", "third_percent": 40, "fourth": null, "fourth_percent": 0, "nitrogen": 22}, "nominal_atomic_percent": {"Hf": 10.68, "La": 15.26, "N": 13.61, "O": 48.25, "Zr": 12.21}, "method": "One cell of this glass, which learned potentials quenched from the melt and DFT then relaxed. One cell's values scatter about the glass's. Springs kept the hot anions from pairing. So fast a quench leaves more disorder than a real glass has, and the composition may really crystallise or unmix. VASP then calculated the cells in r²SCAN+rVV10 at one k-point, without spin. A cell counts as relaxed if no force is over 0.15 eV/Å. A learned potential proposes how the ions follow a strain or a field, and directions in which it slides are pinned. That can leave one cell's modulus a fifth too high. The moduli are Voigt's averages, an upper bound. Neighbours are counted within 1.32 times the cation's usual distance to its three nearest anions, and their means are over the cations. The mean bond length averages each kind of bond's median. The formation energy is from the elements' crystals and molecules, whose runs had their own cutoff and k-meshes, with no correction. The electrons' responses are plain r²SCAN's. The spectrum is of independent electrons on a finer mesh, with the empty bands raised by HSE06's shift. Tauc's line is fitted where α is 30,000 to 200,000 per cm, and no gap is given where it ends well below the cells' lowest transitions. The index is at 633 nm, from ε∞ in a finite field, with that spectrum's dispersion.", "check_against_measurements": {"summary": "Against measurements on dense films and bulk glasses of oxides and oxynitrides, this method's mean error, and its root-mean-square error in a change, were: density 1% low and 5% (45 cases); Young's modulus 18% low and 21% (29 cases); index 1% high and 3% (34 cases); dielectric constant κ 3% low and 37% (76 cases); Tauc gap 13% low and 23% (31 cases, and 1 with no value). Over amorphous materials of all sorts, they were 1% high and 2% for 50 bond lengths, and 1% high and 13% for 53 coordination numbers. No formation energy or thermal conductivity was compared.", "properties": {"density": {"bar": "met", "least_change_taken_as_resolved": "12%"}, "Young's modulus": {"bar": "missed, with an error in a change of 21% (23% among films), against a bar of 11% and 64% for predicting no change", "least_change_taken_as_resolved": "26%"}, "refractive index": {"bar": "missed, with an error in a change of 4.1% among films, against a bar of 3.5% and 19% for predicting no change", "least_change_taken_as_resolved": "7%"}, "dielectric constant κ": {"bar": "missed, with an error in a change of 37% (45% among films), against a bar of 15% and 90% for predicting no change", "least_change_taken_as_resolved": "57%"}, "Tauc gap": {"bar": "missed, with an error in a change of 23%, against a bar of 9% and 39% for predicting no change", "least_change_taken_as_resolved": "26%"}, "mean bond length": {"bar": "missed, with an error in a change of 2.7% among films, against a bar of 2% and 22% for predicting no change", "least_change_taken_as_resolved": "4%"}, "mean coordination number": {"bar": "missed, with an error in a change of 13% (15% among films), against a bar of 10% and 69% for predicting no change", "least_change_taken_as_resolved": "17%"}}}, "known_limit": "In the comparison with measurements, five of nine films with much La or Zr had a calculated κ of 1.6 to 1.8 times the measured one, though two of LaLuO₃ had a third too little. So a rise in κ that comes from adding either may not be real.", "atoms_in_the_cell": {"Hf": 10, "La": 15, "N": 13, "O": 47, "Zr": 12}, "density_g_per_cm3": 6.803, "youngs_modulus_gpa": 112.767, "mean_coordination": 6.189, "mean_bond_length_angstrom": 2.287, "formation_energy_ev_per_atom": -3.236, "static_dielectric_constant": 23.558, "refractive_index": 2.254, "tauc_gap_ev": 3.539, "bulk_modulus_gpa": 112.862, "shear_modulus_gpa": 42.283, "electronic_dielectric_constant": 4.836, "hse06_gap_between_levels_at_gamma_ev": 3.661, "failures": [], "structure_from_the_learned_potential": {"cubic_cell_side_angstrom": 11.325, "positions_angstrom": {"Hf": [[3.148, 10.827, 0.398], [0.858, 8.604, 0.315], [1.146, 3.372, 4.124], [9.203, 1.714, 9.862], [8.967, 1.603, 3.336], [11.06, 0.343, 0.717], [4.043, 2.782, 2.774], [6.072, 3.786, 7.949], [0.816, 5.543, 9.776], [8.986, 5.699, 9.523]], "La": [[1.494, 8.189, 3.78], [3.076, 2.889, 10.259], [6.65, 3.855, 0.221], [3.255, 7.892, 8.852], [10.402, 4.061, 1.083], [9.733, 0.154, 6.762], [0.709, 11.263, 4.059], [2.924, 5.741, 1.281], [7.325, 4.615, 3.86], [6.771, 11.158, 0.914], [4.012, 5.554, 5.043], [8.268, 9.45, 3.981], [10.538, 7.844, 6.886], [6.837, 7.338, 7.088], [1.326, 11.132, 8.825]], "N": [[4.445, 3.741, 1.078], [7.332, 8.417, 1.767], [10.596, 5.087, 8.142], [8.892, 5.669, 5.463], [2.307, 9.573, 10.402], [10.4, 11.191, 10.269], [8.253, 2.591, 5.148], [7.728, 6.202, 11.226], [6.13, 1.801, 7.46], [1.154, 10.238, 1.618], [5.351, 3.168, 4.308], [2.393, 3.694, 5.891], [8.729, 7.629, 8.768]], "O": [[10.476, 5.958, 10.927], [4.827, 0.047, 10.511], [4.93, 7.09, 0.773], [1.94, 6.953, 10.627], [6.756, 0.436, 3.609], [2.76, 4.306, 3.253], [8.235, 11.201, 8.581], [3.525, 7.118, 3.247], [11.071, 3.886, 5.573], [1.361, 6.769, 7.98], [5.612, 9.344, 4.272], [4.33, 7.701, 6.417], [4.525, 9.732, 1.776], [5.203, 3.866, 9.659], [10.957, 2.08, 3.158], [1.874, 0.962, 11.131], [0.087, 9.397, 5.258], [6.019, 6.499, 3.972], [8.782, 3.694, 10.372], [9.227, 0.197, 1.756], [4.489, 0.493, 5.469], [1.381, 4.316, 11.305], [0.23, 4.769, 2.998], [10.127, 8.637, 0.078], [7.281, 1.391, 10.542], [2.955, 10.029, 4.388], [2.403, 1.718, 3.882], [1.98, 4.3, 8.677], [2.949, 1.506, 8.238], [7.819, 4.731, 8.042], [8.408, 8.902, 6.108], [4.293, 0.906, 1.942], [9.563, 0.014, 4.49], [2.715, 9.783, 7.453], [0.714, 6.427, 5.302], [1.084, 7.289, 1.747], [10.611, 2.149, 0.001], [7.208, 9.653, 10.49], [5.653, 10.036, 7.605], [5.56, 7.327, 9.116], [9.039, 5.567, 2.434], [10.648, 9.762, 8.106], [5.534, 5.139, 6.668], [8.083, 2.948, 2.1], [1.013, 0.874, 6.278], [9.96, 7.838, 3.228], [9.668, 2.195, 7.968]], "Zr": [[10.33, 6.0, 4.068], [4.537, 10.928, 3.498], [2.832, 1.735, 6.285], [6.205, 0.208, 8.841], [1.059, 4.956, 6.921], [8.991, 7.317, 1.307], [4.211, 9.659, 6.212], [9.356, 3.99, 6.695], [9.165, 9.514, 9.631], [5.388, 7.898, 2.656], [6.435, 7.693, 10.864], [6.332, 1.708, 5.293]]}}, "structure_relaxed_by_dft": {"cubic_cell_side_angstrom": 11.291, "positions_angstrom": {"Hf": [[3.121, 10.788, 0.432], [0.851, 8.56, 0.304], [1.13, 3.359, 4.114], [9.172, 1.701, 9.821], [8.922, 1.587, 3.309], [11.04, 0.348, 0.715], [4.016, 2.774, 2.78], [6.024, 3.792, 7.904], [0.817, 5.515, 9.76], [8.956, 5.675, 9.489]], "La": [[1.474, 8.164, 3.759], [3.082, 2.857, 10.257], [6.646, 3.846, 0.21], [3.269, 7.862, 8.84], [10.377, 4.03, 1.084], [9.69, 0.136, 6.727], [0.716, 11.24, 4.043], [2.909, 5.73, 1.281], [7.28, 4.605, 3.85], [6.763, 11.118, 0.928], [3.979, 5.57, 5.025], [8.291, 9.42, 3.954], [10.525, 7.823, 6.878], [6.829, 7.324, 7.022], [1.326, 11.107, 8.798]], "N": [[4.443, 3.742, 1.097], [7.319, 8.41, 1.711], [10.565, 5.07, 8.132], [8.835, 5.668, 5.465], [2.304, 9.542, 10.369], [10.375, 11.149, 10.234], [8.248, 2.586, 5.143], [7.706, 6.17, 11.192], [6.115, 1.801, 7.446], [1.167, 10.184, 1.621], [5.324, 3.131, 4.315], [2.389, 3.694, 5.871], [8.7, 7.603, 8.729]], "O": [[10.447, 5.96, 10.906], [4.776, 0.093, 10.499], [4.904, 7.081, 0.737], [1.939, 6.93, 10.609], [6.776, 0.431, 3.587], [2.73, 4.29, 3.231], [8.216, 11.203, 8.578], [3.508, 7.11, 3.214], [11.027, 3.888, 5.559], [1.371, 6.74, 7.98], [5.628, 9.297, 4.241], [4.292, 7.666, 6.384], [4.525, 9.709, 1.764], [5.177, 3.858, 9.623], [10.924, 2.07, 3.104], [1.839, 0.959, 11.124], [0.051, 9.373, 5.242], [5.989, 6.467, 3.928], [8.765, 3.676, 10.339], [9.188, 0.18, 1.744], [4.498, 0.465, 5.464], [1.383, 4.29, 11.285], [0.216, 4.75, 2.99], [10.092, 8.619, 0.054], [7.252, 1.389, 10.531], [2.946, 9.997, 4.38], [2.396, 1.715, 3.883], [1.995, 4.278, 8.664], [2.963, 1.501, 8.221], [7.788, 4.686, 8.041], [8.386, 8.958, 6.105], [4.255, 0.895, 1.95], [9.559, 0.029, 4.465], [2.682, 9.734, 7.436], [0.723, 6.421, 5.293], [1.04, 7.251, 1.742], [10.581, 2.135, 11.272], [7.136, 9.654, 10.409], [5.617, 10.004, 7.602], [5.557, 7.268, 9.063], [9.003, 5.538, 2.444], [10.625, 9.736, 8.094], [5.56, 5.14, 6.586], [8.051, 2.943, 2.086], [1.021, 0.894, 6.248], [9.943, 7.809, 3.212], [9.688, 2.181, 7.942]], "Zr": [[10.286, 5.971, 4.07], [4.552, 10.891, 3.497], [2.847, 1.74, 6.266], [6.154, 0.201, 8.86], [1.055, 4.941, 6.918], [8.984, 7.271, 1.285], [4.179, 9.63, 6.201], [9.307, 3.943, 6.67], [9.125, 9.506, 9.586], [5.374, 7.879, 2.625], [6.421, 7.671, 10.814], [6.326, 1.69, 5.31]]}}, "run_times": ["melt and quench on the learned potential PET-MAD-S 1.6 (with VASP's single points, to correct its pressure), 6 runs (97 to 102 atoms): 5,300 to 6,584 s each on 4 vCPUs (AMD EPYC, Intel Xeon).", "r²SCAN+rVV10 relaxation in VASP, 6 runs (97 to 102 atoms): 412 to 805 s each on 16 vCPUs (AMD EPYC, Intel Xeon).", "r²SCAN response to a field in VASP, 4 runs (97 to 102 atoms): 2,368 to 4,978 s each on 16 vCPUs (AMD EPYC, Intel Xeon).", "r²SCAN+rVV10 force constants in VASP, 4 runs (97 to 102 atoms): 975 to 1,691 s each on 16 vCPUs (AMD EPYC).", "r²SCAN+rVV10 elastic constants in VASP, 6 runs (97 to 102 atoms): 1,676 to 3,896 s each on 16 vCPUs (AMD EPYC, Intel Xeon).", "HSE06 levels in VASP, 4 runs (97 to 102 atoms): 441 to 666 s each on 16 vCPUs (AMD EPYC).", "r²SCAN optical spectrum in VASP, 4 runs (97 to 102 atoms): 1,151 to 1,891 s each on 16 vCPUs (AMD EPYC)."]}